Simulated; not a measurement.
{"formula": "BaZn2Hf2O7", "space_group": "I4/mmm", "property": "phonon spectrum", "method": {"name": "harmonic phonons by finite displacements in r²SCAN", "program": "Our DFT code for the forces and phonopy 4.13 for the interpolation, with our own scripts for the force constants and sums", "known_error": "In our tests of r²SCAN, 11 of 136 crystals with a measured structure had an imaginary mode, and in 7 crystals whose lowest mode was at 20i to 73i cm⁻¹, VASP's lay within 9 cm⁻¹ of it."}, "notes": ["The force constants are from frozen waves at 4 distinct wavevectors, on a superlattice that is at least 8 Å across.", "The LO–TO splitting is from Born charges and ε∞ found by perturbation theory in our DFT code with r²SCAN.", "The optical frequencies at Γ are without the shift of the longitudinal modes.", "The zone's boundary is listed only where a wave doubles the cell.", "The dispersion's lines are in the reciprocal axes of the conventional cell, and run from Γ up to the wave that doubles the primitive cell. A point with * is interpolated, which is least sure for the lowest branches, and can make a real mode imaginary. At ζ = 0 the longitudinal modes have their shift for that direction. On a superlattice under 10 Å across, a low mode with * can be off by half or more, as one was in our test of HfVGe.", "A negative frequency is an imaginary one.", "Wavevectors q are in the reciprocal axes of the conventional cell.", "The values leave out spin–orbit coupling.", "The remaining notes are on the crystal's structure and ground state.", "The gap in r²SCAN is typically 20 to 30% too narrow, by our tests."], "caution": "Some of these results are doubtful; see the notes after them.", "structure": {"cell": {"a": 4.169, "c": 17.58}, "sites": [["Ba", "2a", 0, 0, 0], ["Zn", "4d", 0, 0.5, 0.25], ["Hf", "4e", 0, 0, 0.3831], ["O", "2b", 0, 0, 0.5], ["O", "4e", 0, 0, 0.2627], ["O", "8g", 0, 0.5, 0.1194]], "relaxed_in": "r²SCAN", "starting_structure": "a calculated one from the Alexandria database"}, "values": {"has_imaginary_modes": true, "most_imaginary_frequency_cm-1": -87, "most_imaginary_at": "q = (1/2, 1/2, 0)", "highest_frequency_cm-1": 809, "optical_frequencies_at_gamma_cm-1": [69, 77, 83, 83, 92, 92, 121, 121, 137, 163, 189, 189, 212, 216, 216, 216, 227, 237, 237, 248, 248, 339, 339, 398, 423, 423, 490, 513, 518, 518, 524, 524, 719], "highest_longitudinal_frequency_at_gamma_cm-1": 760, "frequencies_at_zone_boundary_cm-1": {"q = (1/2, 1/2, 0)": [-87, -40, 65, 81, 91, 102, 119, 120, 133, 136, 150, 157, 167, 180, 189, 202, 205, 234, 238, 272, 279, 279, 327, 338, 365, 385, 402, 466, 477, 518, 518, 570, 574, 591, 787, 809], "q = (1/2, 0, 1/2)": [-22, 41, 72, 86, 91, 95, 101, 113, 116, 154, 157, 157, 183, 196, 199, 205, 215, 244, 248, 285, 296, 298, 302, 314, 383, 390, 403, 434, 435, 504, 508, 509, 513, 596, 738, 776], "q = (0, 0, 1)": [45, 45, 59, 63, 63, 77, 110, 110, 113, 113, 116, 130, 188, 188, 190, 196, 222, 222, 232, 232, 232, 248, 248, 333, 333, 382, 404, 428, 428, 511, 513, 513, 527, 527, 583, 760]}, "dispersion_cm-1": {"(ζ, 0, 0)": {"ζ = 0": [0, 0, 0, 69, 77, 83, 83, 92, 100, 121, 121, 137, 163, 189, 189, 212, 216, 216, 227, 237, 237, 248, 248, 308, 339, 398, 423, 423, 429, 490, 513, 518, 524, 524, 690, 719], "ζ = 1/2*": [-23, 43, 72, 86, 91, 95, 100, 103, 128, 157, 158, 158, 176, 196, 199, 205, 212, 248, 257, 273, 298, 300, 302, 314, 383, 389, 403, 431, 437, 504, 507, 509, 513, 596, 738, 776], "ζ = 1": [45, 45, 59, 63, 63, 77, 110, 110, 113, 113, 116, 130, 188, 188, 190, 196, 222, 222, 232, 232, 232, 248, 248, 333, 333, 382, 404, 428, 428, 511, 513, 513, 527, 527, 583, 760]}, "(ζ, ζ, 0)": {"ζ = 0": [0, 0, 0, 69, 77, 83, 83, 92, 100, 121, 121, 137, 163, 189, 189, 212, 216, 216, 227, 237, 237, 248, 248, 308, 339, 398, 423, 423, 429, 490, 513, 518, 524, 524, 690, 719], "ζ = 1/4*": [-35, 33, 70, 90, 97, 102, 104, 135, 141, 149, 154, 169, 188, 189, 194, 218, 223, 223, 224, 227, 248, 273, 324, 341, 343, 358, 398, 460, 473, 480, 532, 542, 548, 574, 728, 755], "ζ = 1/2": [-87, -40, 65, 81, 91, 102, 119, 120, 133, 136, 150, 157, 167, 180, 189, 202, 205, 234, 238, 272, 279, 279, 327, 338, 365, 385, 402, 466, 477, 518, 518, 570, 574, 591, 787, 809]}, "(0, 0, ζ)": {"ζ = 0": [0, 0, 0, 69, 83, 83, 92, 92, 121, 121, 125, 163, 174, 189, 189, 212, 216, 216, 216, 237, 237, 248, 248, 339, 339, 391, 398, 423, 423, 513, 518, 518, 524, 524, 582, 760], "ζ = 1/2*": [28, 28, 48, 64, 73, 73, 101, 101, 119, 119, 124, 143, 185, 188, 188, 201, 218, 218, 227, 235, 235, 248, 248, 336, 336, 386, 402, 426, 426, 512, 516, 516, 526, 526, 583, 760], "ζ = 1": [45, 45, 59, 63, 63, 77, 110, 110, 113, 113, 116, 130, 188, 188, 190, 196, 222, 222, 232, 232, 232, 248, 248, 333, 333, 382, 404, 428, 428, 511, 513, 513, 527, 527, 583, 760]}}, "density_of_states": {"bin_width_cm-1": 50, "percent_of_modes": [3, 10, 13, 13, 13, 8, 5, 5, 5, 4, 9, 4, 0, 0, 2, 3, 0], "percent_imaginary": 2.6}, "mean_frequency_cm-1": null, "zero_point_energy_meV_per_atom": null, "vibrational_entropy_J_per_K_mol_atoms": null, "isochoric_heat_capacity_J_per_K_mol_atoms": null}, "ground_state": {"method": "r²SCAN", "program": "our DFT code", "energy_above_hull_meV_per_atom": 95, "magnetic_order": "none"}, "notes_on_the_results": {"notes": ["There are imaginary modes at 2 of the 4 wavevectors that were calculated. The lowest calculated mode is 87i cm⁻¹ at q = (1/2, 1/2, 0). It has 51% of its kinetic energy on O and 44% on Zn. O moves furthest. So the crystal would distort at 0 K, unless zero-point motion prevents it. Heat can make such a structure stable, which harmonic phonons can't show.", "The sums over the modes don't count as values, since they need every mode to be real. With every imaginary mode, which is 2.6% of all, taken as a real one of the same size, the sums over the zone give a mean frequency of 286 cm⁻¹, a zero-point energy of 53.2 meV per atom, and at 298 K an entropy of 25.9 and a heat capacity of 20.6 J/(K·mol of atoms).", "The remaining notes are on the crystal's structure and ground state.", "The crystal's relaxation began in space group Immm with 12 atoms in the primitive cell, and ended within 0.03 Å of the higher symmetry of space group I4/mmm."]}, "run_times": {"this_property": ["Our DFT code, r²SCAN single point, 37 runs: from 12 s (12 atoms, 72 k-points) to 56 s (24 atoms, 36 k-points) on 4 vCPUs (Intel Xeon), summing to 24 min.", "Our DFT code, r²SCAN DFPT permittivity and Born charges with their ground state (12 atoms, 64 k-points, further k-points of its own for the field's response): 6 s on 16 vCPUs (AMD EPYC).", "phonopy, phonon spectrum and thermal properties from given force constants (12 atoms): 4 s on 4 vCPUs (AMD EPYC).", "phonopy, phonon density of states from given force constants (12 atoms): 2 s on 4 vCPUs (AMD EPYC).", "phonopy, phonon dispersion from given force constants (12 atoms): 2 s on 4 vCPUs (AMD EPYC).", "Together these used 96 vCPU-minutes."]}}